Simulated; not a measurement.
{"formula": "K2ThBr6", "space_group": "P2_1/c", "property": "orbital make-up of the electronic states", "method": {"name": "r²SCAN+rVV10, with Löwdin's projections of the states", "program": "our DFT code", "known_error": "In our tests on 61 crystals, our DFT code and VASP agreed within 0.05 eV on a centre and 1 point on a share nine times in ten, but another choice of orbitals often changes a share by 10 to 60% of itself, and typically moves a centre by 0.1 eV, or by 0.3 for an early metal's d and 0.7 for a metal's p."}, "notes": ["Our DFT code projects the states on free atoms' orbitals, made orthogonal by Löwdin's method, and our own script averages over energy, so counts and shares are approximate.", "A shell's centre is the mean energy of the middle 80% of its filled states, over all its element's atoms, and its marks are the means around their 10% and 90% points. Its count includes its share of the bonds, so a formally empty shell has one too.", "Energies are from the valence-band top, and states are counted down to −12 eV, or −17 for K 3p, Th 6d and Br 4p. A shell may have gaps between its marks, so its centre is a mean and needn't be a level. Weight in a distant band can pull a mark far out, and the centre too.", "The shares of the highest filled and the lowest empty state are means over any states that are degenerate with them. Those within 0.3 eV can differ, since a flatter band nearby can outweigh that state.", "In reality the 5f states of Th are much changed by spin–orbit coupling and by correlation, which are left out, so their figures are only a rough guide.", "The rest of the states lies in shells that aren't named, such as most elements' outer s, or in no orbital, as between the atoms. Most metals' empty p shells aren't projected on, so their neighbours' counts and shares take in part of that weight.", "The d shell of Th is wide enough to take in part of the neighbours' states, so its weight in the filled states can be too high.", "The f shell of Th is empty in the free atom, so its count is mixed in from other states, and its weight in the filled states depends much on the projection.", "r²SCAN puts the empty f levels of Th too low, so their share of the lowest empty states can be too high.", "These states are calculated without spin–orbit coupling, which would split Br 4p, Th 5f and Th 6d.", "The remaining notes are on the crystal's structure and ground state.", "The gap of a halide in r²SCAN+rVV10 is typically 25 to 35% too narrow, by our tests.", "With spin–orbit coupling a gap in r²SCAN+rVV10 is usually too narrow, so it needn't be nearer the real one than the gap without."], "caution": "The crystal's structure or ground state is in some doubt; see the notes after the results.", "values": {"filled_shells": {"K 3p": {"electrons_per_atom": 6.0, "centre_eV": -11.65, "lower_mark_eV": -11.7, "upper_mark_eV": -11.6}, "Th 6d": {"electrons_per_atom": 2.2, "centre_eV": null, "lower_mark_eV": null, "upper_mark_eV": -1.0}, "Th 5f": {"electrons_per_atom": 0.6, "centre_eV": -0.56, "lower_mark_eV": -1.1, "upper_mark_eV": -0.2}, "Br 4p": {"electrons_per_atom": 5.4, "centre_eV": -0.92, "lower_mark_eV": -2.0, "upper_mark_eV": -0.2}}, "shares_within_0.3_eV_of_the_valence_band_top_percent": {"Br 4p": 97, "Th 5f": 2, "the rest": 1}, "shares_within_0.3_eV_of_the_conduction_band_bottom_percent": {"Th 5f": 95, "Br 4p": 2, "the rest": 2}, "shares_of_the_highest_filled_state_percent": {"Br 4p": 99, "the rest": 1}, "shares_of_the_lowest_empty_state_percent": {"Th 5f": 97, "the rest": 3}}, "structure": {"cell": {"a": 7.381, "b": 8.23, "c": 12.637, "beta": 123.52}, "sites": [["K", "4e", 0.283, 0.0926, 0.7487], ["Th", "2a", 0, 0, 0], ["Br", "4e", 0.1511, 0.0272, 0.2596], ["Br", "4e", 0.2273, 0.7013, 0.051], ["Br", "4e", 0.3709, 0.1796, 0.0525]], "relaxed_in": "r²SCAN+rVV10", "starting_structure": "a calculated one from the Alexandria database"}, "ground_state": {"method": "r²SCAN+rVV10", "program": "our DFT code", "energy_above_hull_meV_per_atom": 0, "magnetic_order": "none"}, "notes_on_the_results": {"notes": ["Part of Th 6d lies far down, among the s bands, which pull its lower mark down to −13.2 eV, and can pull its centre too, which comes out at −2.92 eV, so neither is given as a value.", "The highest energy at which K 3p holds most of the states is −11.55 eV, and the next band begins 9.30 eV above that.", "The remaining notes are on the crystal's structure and ground state.", "The crystal's relaxation moved far from the starting structure."]}, "run_times": {"this_property": ["Our DFT code, r²SCAN+rVV10 single point with density of states (18 atoms, 36 k-points, 336-point k-mesh for the density of states): 85 s on 16 vCPUs (Intel Xeon)."]}}